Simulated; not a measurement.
{"step": "Mo(OH)Cl4* → MoOCl4* + H*", "face": "β-Mo₂N(001)", "about": "Part of a network of reactions for the thermal atomic layer deposition of Mo2N on itself. The slab was cut from the crystal at rev-vdW-DF2's lattice (a = 4.244, c = 7.987 Å), and is 10.3 Å thick, with its lowest 67% of atoms held and Mo and N outermost. In rev-vdW-DF2 it had the lowest surface energy of 12 endings with the film's own formula, of 8 low-index faces that aren't polar, each in its smallest cell. In rev-vdW-DF2's tests of this slab with Cl, CO and an adatom, a finer k-mesh than the energies' moved an energy of adsorption by up to 0.03 eV (1.3%), a wider cell (where the site was the same) by 0.01 eV (0.4%), and more held layers by 0.01 eV (0.6%), where the percentages are of those energies' mean size. In rev-vdW-DF2 3.5% of the bulk crystal's phonon modes are imaginary, down to 125i cm⁻¹, so it may distort, though this slab didn't. By that functional's static energies this ending would take up more N wherever the film is stable, so a lone fragment here binds to a face that would probably be partly covered. Vibrations are taken on a rigid slab, so by the reduced mass the stretch of a bond to one of its N, other than H's, can be a quarter or more too low. The film is taken to be this form of the crystal, though it may grow in another, or be amorphous.", "method": "Plane-wave PAW DFT in our DFT code. rev-vdW-DF2 made the structures and vibrations, from starts that learned potentials proposed, and r²SCAN+rVV10, optB88-vdW and RPBE are single points on those structures. optB88-vdW is close kin to rev-vdW-DF2, so their agreement shows little, and RPBE has no dispersion, so it binds large fragments too weakly. A star marks what is adsorbed. Each fragment is alone in its cell on a clean face, where a film that grows is crowded and rough. Energies are electronic, with no zero-point energy unless they say so. The slab is Mo72N36, with its lowest 72 atoms held, in a cell of 1.08 nm² by 27.5 Å, with a dipole correction. Its k-mesh is 2×2 shifted for structures and 3×3 shifted for energies, which are extrapolated from a Gaussian smearing of 0.2 eV. Each energy had a search for lower electronic states. rev-vdW-DF2's also tested for a magnet, and the other methods have spin only where it found one. Wavenumbers are with the slab held still, so by the reduced mass the stretch of a bond to one of its atoms is too low, by up to about half where that atom is much the lighter. Reactants and products are each at their lowest found, and apart, from runs that aren't among those timed here. For a metal complex that any cycle doses, a whole silane, H2, O2, O3 and N2O, that is only among the forms in which it lands from the gas. Atoms count as bonded within 1.22 times the sum of their covalent radii plus 0.1 Å, and hollows of different stacking aren't told apart.", "search": "The learned potential PET-MAD began 18 scans and 40 guesses with the bonds half made, and refined the lowest, which it also tried at 24 other places. Another learned potential climbed from 32 copies of the lowest tops. DFT tried 4 of the lowest paths, and a lower one may exist. Moves between sites and conformers are taken to be faster than the step. One calculator jumped between all these structures, which is the likely cause of any warning on its trajectory's energy.", "known_errors": ["Against 15 barriers of small molecules on Ru, Rh, Ir and NiAl, derived from measurements (three are those of functionals that match molecular beams, one of them RPBE), the mean absolute error was 0.41 eV (46% of the mean size) in rev-vdW-DF2, 0.50 (55%) in r²SCAN+rVV10, 0.35 (39%) in optB88-vdW and 0.16 (18%) in RPBE. On average rev-vdW-DF2 put the 7 from the gas 0.56 eV (77%) too low, the 5 splittings on the surface 0.29 eV (31%) too low and the 3 recombinations 0.28 eV (22%) too high. In rev-vdW-DF2, 29 differences between them of over 0.2 eV (0.87 on average) were 58% off, and 86% had the right sign. So rev-vdW-DF2 missed our pass mark (0.2 eV and 25%, with differences under 50% off and 85% right in sign). RPBE met it. Trends between faces are barely tested. No measured case had a halogen, a precursor or a large ligand, or was on Mo or a silicide.", "In all 26 whole reactions that were checked against tabulated enthalpies (of metal halides, carbonyls and RuO₄), all four methods put the way from the gaseous precursor to the film too far uphill, by a mean 1.6 to 1.9 eV a molecule (47% to 57% of the mean size). Their spread doesn't show this error, and how it's shared among the steps is unknown.", "A random 162 steps were searched again on PET-MAD alone, about three times as hard and from another seed. In rev-vdW-DF2 its top was over 0.1 eV lower (about 14% of a typical barrier) in 24, and that much higher in 11. Only 10 of the lower ones were converged saddles that lead to the products, and those were at most 0.5 eV lower.", "As a test of the program alone, VASP made r²SCAN+rVV10 single points on the same structures for 1099 steps of smaller fragments without spin. Its barriers differed from our DFT code's by a mean 0.004 eV (0.6% of their mean size), and by at most 0.03."], "outcome": "The top is a saddle that was converged on DFT's forces, with a negative curvature along its mode. DFT relaxations from its two sides gave the structures before and after it. Those could stop at 0.05 eV/Å, so either may be a shelf and no true minimum.", "top_above_the_reactants_eV": {"rev-vdW-DF2": 1.11, "r²SCAN+rVV10": 1.51, "optB88-vdW": 1.17, "RPBE": 1.23, "range": "0.40 eV, 32% of their mean size (0.40 eV without RPBE)"}, "reaction_energy_eV": {"rev-vdW-DF2": -0.46, "r²SCAN+rVV10": -0.16, "optB88-vdW": -0.41, "RPBE": -0.38, "range": "0.30 eV, 85% of their mean size (0.30 eV without RPBE)", "signs": "agree"}, "rates": {"about": "By transition-state theory, at kT/h over the highest in free energy of the top and the two sides, with no tunnelling, diffusion or count of equivalent paths. Where two fragments meet, a constant is per site, and is to be multiplied by both coverages. The adsorbate's atoms vibrate harmonically on a rigid slab, with imaginary modes and those under 50 cm⁻¹ raised to that, which understates the entropy of what is loosely bound.", "°C": [200, 300, 400], "forward": {"rev-vdW-DF2_zero_point_change_to_the_top_eV": -0.2, "rev-vdW-DF2_prefactor_over_the_top_at_300_°C_per_s": "7.9e+12", "log10_rate_constant_per_s": {"rev-vdW-DF2": [3.1, 4.8, 6.1], "r²SCAN+rVV10": [-1.2, 1.3, 3.1], "optB88-vdW": [2.5, 4.3, 5.7], "RPBE": [1.8, 3.8, 5.2], "range": [4.3, 3.5, 3.0], "range_without_RPBE": [4.3, 3.5, 3.0]}}, "backward": {"rev-vdW-DF2_zero_point_change_to_the_top_eV": -0.03, "rev-vdW-DF2_prefactor_over_the_top_at_300_°C_per_s": "8.6e+12", "log10_rate_constant_per_s": {"rev-vdW-DF2": [-3.6, -0.6, 1.4], "r²SCAN+rVV10": [-4.6, -1.5, 0.7], "optB88-vdW": [-3.6, -0.7, 1.4], "RPBE": [-4.0, -1.0, 1.1], "range": [1.0, 0.9, 0.7], "range_without_RPBE": [1.0, 0.9, 0.7]}}}, "in_rev-vdW-DF2": {"apart": {"Mo(OH)Cl4*": "Mo to 4 Mo; Cl to 1 Mo (×3); O to 1 Mo", "MoOCl4*": "Mo to 4 Mo; Cl to 1 Mo (×3); O to 1 Mo", "H*": "H to 4 Mo"}, "along_the_path": {"before": {"eV_against_the_top_on_the_structures_mesh": -1.09, "parting_O6–H7_Å": 0.98, "bonded": "Mo to 4 Mo; Cl to 1 Mo (×3); O to 1 Mo"}, "top": {"eV_against_the_top_on_the_structures_mesh": 0.0, "parting_O6–H7_Å": 1.31, "bonded": "Mo to 4 Mo; Cl to 1 Mo (×3); O to 1 Mo; H to 1 Mo"}, "after": {"eV_against_the_top_on_the_structures_mesh": -1.51, "parting_O6–H7_Å": 2.89, "bonded": "Mo to 4 Mo; Cl to 1 Mo (×3); O to 1 Mo; H to 5 Mo"}}, "at_the_top": {"bonds_to_the_slab_Å": {"Mo1–Mo(s)": [2.84, 2.88, 2.98, 3.13], "Cl2–Mo(s)": [2.42], "Cl3–Mo(s)": [2.43], "Cl5–Mo(s)": [2.43], "O6–Mo(s)": [2.05], "H7–Mo(s)": [2.03]}, "own_bonds_Å": {"Mo1–Cl2": 2.46, "Mo1–Cl3": 2.51, "Mo1–Cl4": 2.37, "Mo1–Cl5": 2.44, "Mo1–O6": 1.92}, "bader_charge_e": -1.46, "bader_charges_e": {"Mo1": 1.42, "Cl2": -0.52, "Cl3": -0.54, "Cl4": -0.5, "Cl5": -0.52, "O6": -0.93, "H7": 0.12}, "work_function_eV": {"clean": 4.15, "with_it": 5.57}, "d_band_centre_of_the_bonded_atoms_when_clean_eV": -0.3, "largest_move_of_a_slab_atom_Å": 0.22, "wavenumbers_cm-1": "1510i 62 67 101 109 137 141 155 162 204 227 240 265 272 287 301 334 416 552 624 975", "structure_Å": "Mo1 0.00 0.00 1.86; Cl2 1.60 -1.83 2.19; Cl3 -1.72 -1.79 2.21; Cl4 0.14 0.17 4.22; Cl5 -1.79 1.63 2.16; O6 1.40 1.31 1.73; H7 1.66 2.49 1.24; Mo(s) -1.61 -1.71 -0.22; Mo(s) 1.35 1.23 -0.32; Mo(s) -1.62 1.18 -0.21; Mo(s) 1.33 -1.69 -0.20"}}, "doubts": ["Some of these results are doubtful; see the notes after them."], "notes_on_the_results": {"doubts": ["Mo(OH)Cl4* has a moment in r²SCAN+rVV10 that differs from rev-vdW-DF2's by over 2 μB, so that energy may include the slab's own magnetism."]}, "run_times": ["a search for a fragment's poses with the learned potential PET-MAD (115 atoms): 1,332 s on 16 vCPUs (Intel Xeon).", "a search for a step's saddles with the learned potential PET-MAD (115 atoms): 2,897 s on 16 vCPUs (Intel Xeon).", "rev-vdW-DF2 search for a saddle and its ends in our DFT code, with the learned potential PET-MAD choosing the steps, 2 runs (115 atoms): 2,249 to 3,579 s each on 16 vCPUs (AMD EPYC).", "rev-vdW-DF2 relaxation of a slab in our DFT code (108 atoms): 56 s on 16 vCPUs (AMD EPYC).", "rev-vdW-DF2 single point on a slab in our DFT code, with a search for lower electronic states, 2 runs (108 atoms): 31 to 1,487 s each on 16 vCPUs (AMD EPYC, Intel Xeon).", "r²SCAN+rVV10 single point on a slab in our DFT code, with a search for lower electronic states, 2 runs (108 to 115 atoms): 227 to 601 s each on 16 vCPUs (AMD EPYC, Intel Xeon).", "optB88-vdW single point on a slab in our DFT code, with a search for lower electronic states, 2 runs (108 to 115 atoms): 95 to 101 s each on 16 vCPUs (Intel Xeon).", "RPBE single point on a slab in our DFT code, with a search for lower electronic states, 2 runs (108 to 115 atoms): 85 to 122 s each on 16 vCPUs (AMD EPYC, Intel Xeon).", "searches for saddles and their ends with a learned potential, and not DFT (115 atoms): 16 s on one shared H100.", "rev-vdW-DF2 single point on a slab in our DFT code, with a search for lower electronic states (115 atoms): 230 s on 32 vCPUs (AMD EPYC).", "rev-vdW-DF2 force constants of an adsorbate by finite differences in our DFT code, 2 runs (115 atoms): 1,482 to 2,579 s each on 16 vCPUs (Intel Xeon)."]}